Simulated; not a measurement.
{"formula": "C2H8Co2O8P2", "space_group": "P2_1/c", "property": "lattice thermal conductivity", "of": {"temperature_K": 600}, "method": {"name": "the phonons' Boltzmann equation with three-phonon, four-phonon and isotope scattering but none by spins, and wave-like tunnelling between branches, on forces from r²SCAN+rVV10", "program": "The DFT code, phono3py 4.13 and FourPhonon 1.3, with our own scripts for the force constants", "known_error": "In our tests near 300 K, some in PBEsol, crystals that were too anharmonic for this method or had imaginary modes came out at 0.3 to 4 times the measured value."}, "notes": ["The forces are those of the antiferromagnetic state that was calculated, at 0 K. Heat that the spins carry is left out, and so is their scattering of phonons. That scattering would lower the lattice's part, above all where the spins are disordered. In our test at 300 K, MnF₂, MnO and MnTe, and NiO and Fe₂O₃ with a U, came out at 0.7 to 1.4 times their measured conductivities, but Cr₂O₃ at 3.4 times.", "An element's sites are numbered in the order in which the structure lists them.", "Wavevectors q are in the reciprocal axes of the conventional cell.", "The remaining notes are on the crystal's structure and ground state.", "Without a U, the gap in r²SCAN+rVV10 of a compound with moments on an open d shell can be several times too narrow.", "r²SCAN+rVV10 can choose the wrong magnetic order, or give one to a crystal that really has none."], "caution": "Some of these results are doubtful; see the notes after them.", "structure": {"cell": {"a": 5.633, "b": 4.733, "c": 15.357, "beta": 101.92}, "sites": [["Co", "4e", 0.2417, 0.1046, 0.2337], ["H", "4e", 0.0474, 0.5324, 0.1391], ["H", "4e", 0.233, 0.5532, 0.5054], ["H", "4e", 0.3234, 0.5343, 0.1392], ["H", "4e", 0.3515, 0.2759, 0.9818], ["C", "4e", 0.3734, 0.0475, 0.9762], ["P", "4e", 0.3108, 0.5356, 0.3597], ["O", "4e", 0.0682, 0.1125, 0.8166], ["O", "4e", 0.1829, 0.09, 0.6337], ["O", "4e", 0.3059, 0.6481, 0.8469], ["O", "4e", 0.4943, 0.6138, 0.6829]], "relaxed_in": "r²SCAN+rVV10", "starting_structure": "a measured one from the Crystallography Open Database"}, "values": {"conductivity_W_per_m_K": null}, "ground_state": {"method": "r²SCAN+rVV10", "program": "dft", "energy_above_hull_meV_per_atom": 43, "magnetic_order": "antiferromagnetic"}, "notes_on_the_results": {"notes": ["The conductivity isn't settled, since at 600 K the calculated widths of its phonons are on average 83.1% of their frequencies, counting none as over 100%, and we trust this perturbation theory only up to 8%. Without four-phonon scattering, whose calculated rates are unsure once they are so high, the mean width would be 31.4%. The fitted force constants give no imaginary phonon.", "The solution itself came to 1.55 W/(m K), as a mean over directions. That and the figures below may be far off, and count as no values. In our tests, crystals that were too anharmonic mostly came out at 0.4 to 0.9 times their measured conductivities, but CuI at 4 times. The force constants were fitted to the forces in 70 randomly displaced supercells, with Born charges found by perturbation theory with PBEsol+U, on the crystal as relaxed in that, with a U of 3.32 eV on Co.", "By direction, the solution came to 2.19 W/(m K) along a, 2.01 along b and 0.62 along c, and its principal values are 0.42, 2.01 and 2.22. The lowest lies 8° from the normal to a and b. These values by direction aren't settled, since the mesh of phonons is too coarse for them.", "The heat capacity is 3.27 MJ/(m³ K). In displacements as large as classical thermal motion's, the cubic forces are 22% of the harmonic ones. The strongest bonds set that figure, which says little of a loosely held atom. Over all the modes, most of which carry little heat, the phonons' widths are on average 83.1% of their frequencies, and would be 31.4% without four-phonon scattering. Four-phonon collisions make 72% of the scattering of those that carry the heat.", "Half of the heat is carried by phonons below 580 cm⁻¹, and nine tenths below 1142, in a spectrum that reaches 3612 and whose widest gap runs from 1587 to 3022. Half is carried by free paths of over 0.23 nm, in modes that hold 0.39% of the heat capacity. Half is carried by phonons that are faster than 2.8 km/s, and half by those that live longer than 0.11 ps. These medians follow whichever modes still carry the heat, so more scattering can raise them.", "By frequency, in steps of 200 cm⁻¹ from zero, the shares of the heat are 47, 1, 3, 0, 17 and 31%, with 1% above 1200. By branch, counted from the lowest at each wavevector, the first 6 carry 2, 1, 1, 7, 30 and 5%, and the other 126 together 55%.", "These are the 8 modes with the largest shares of the heat on this mesh of 105 wavevectors, each with its number of equivalent wavevectors, its frequency, speed and lifetime, and their joint share: branch 5 at q = (0, 0, 1/3), ×2, 50 cm⁻¹, 6.3 km/s, 0.38 ps, 22.2%; branch 4 at q = (0, 1/7, 0), ×2, 59 cm⁻¹, 5.4 km/s, 0.06 ps, 4.1%; branch 6 at q = (1/5, 0, 1/3), ×2, 98 cm⁻¹, 4.7 km/s, 0.10 ps, 3.8%; branch 102 at q = (0, 1/7, 1/3), ×4, 1150 cm⁻¹, 3.9 km/s, 0.16 ps, 3.4%; branch 5 at q = (1/5, 0, −1/3), ×2, 72 cm⁻¹, 5.4 km/s, 0.05 ps, 3.3%; branch 5 at q = (1/5, 0, 0), ×2, 79 cm⁻¹, 6.1 km/s, 0.03 ps, 2.9%; branch 102 at q = (1/5, 1/7, 0), ×4, 1140 cm⁻¹, 3.2 km/s, 0.15 ps, 2.1%; branch 102 at q = (1/5, 1/7, −1/3), ×4, 1140 cm⁻¹, 3.2 km/s, 0.13 ps, 1.9%. The modes nearest Γ also stand for the longer waves that the mesh misses, so their shares, and those of the lowest frequencies, depend on the mesh. The four-phonon rates are sampled at random, so the lifetime and share of a mode that is scattered mostly that way can be far off.", "It would be 16% higher without four-phonon scattering, the same with one isotope of each element, and the same by relaxation times. Tunnelling between modes gives 99% of it, or 1.5 W/(m K), which is left out of the shares of the heat above. In grains of 100 nm, whose walls scatter every phonon, it is 1.55 W/(m K), or 100% as much. That includes 1.5 W/(m K) of tunnelling, which was calculated again with the walls' scattering added to the modes' widths. Of the heat in those grains, tunnelling aside, half is carried below 582 cm⁻¹ and nine tenths below 1142, and the lowest three branches carry 3%. Tunnelling isn't calculated again for the mean values without four-phonon scattering and with one isotope of each element, but is held at 1.5 W/(m K).", "By the fitted force constants, the lowest optical mode at Γ is 36 cm⁻¹, moving the atoms mostly along b, with 40% of its kinetic energy on O (11% on O1 and 10% on O4), 38% on Co and 18% on P; and the lowest mode of the waves that double the cell, at q = (0, 0, 1/2), is 20 cm⁻¹, with 40% of its kinetic energy on O (10% on O1 and 10% on O2), 36% on Co and 18% on P. Under 40 cm⁻¹ the fit can be off by tens of cm⁻¹, and can hide a weak instability. A mode can be low because its atoms are heavy, so these shares needn't show which atom is held most loosely.", "At 600 K its phonons are strongly damped. Heat then also shifts their frequencies, which is left out, and can change the value by a third or more. The widths and the four-phonon share may be too high, and the conductivity too low, since the crystal has stiff bonds, with phonons up to 3612 cm⁻¹, and where such bonds swing, as in a molecular ion, this method can overstate four-phonon scattering. Hydrogen's zero-point motion is large, and its effect on the force constants is left out. In our test, r²SCAN gave LiH 1.5 times its measured conductivity, and NaH 3 times a pressed pellet's.", "Its harmonic spectrum, by frozen waves, leaves it unsettled whether any mode is imaginary. The lowest came out at 22i cm⁻¹ at q = (0, 1/3, 0)."]}, "run_times": {"this_property": ["Drawing of randomly displaced supercells: 8 s on 4 vCPUs (AMD EPYC).", "r²SCAN+rVV10 single point, 74 runs (spin-polarised): from 32 s (132 atoms, 4 k-points) to 9.0 min (176 atoms, 2×2×2 k-mesh) on 16 vCPUs, summing to 2.5 h.", "PBEsol+U single point, 3 runs (44 atoms, spin-polarised): from 13 s (24 k-points) to 35 s (100 k-points) on 16 vCPUs, summing to 64 s.", "PBEsol+U search for the lowest filling of the orbitals (44 atoms, 9 k-points, spin-polarised, light settings): 85 s on 4 vCPUs (Intel Xeon).", "PBEsol+U relaxation (44 atoms, 24 k-points, spin-polarised, 9 steps): 32 s on 16 vCPUs (AMD EPYC).", "PBEsol+U single point with band energies, 2 runs (44 atoms, 100 k-points, spin-polarised): 49 s (bands at 39 k-points) and 62 s (bands at 120 k-points) on 16 vCPUs (AMD EPYC).", "PBEsol+U DFPT permittivity and Born charges with their ground state (44 atoms, 50 k-points, 72-point k-mesh for the field's response in a reduced basis, spin-polarised): 12 min on 16 vCPUs (Intel Xeon).", "phono3py and FourPhonon, phonon Boltzmann transport with three-phonon scattering and randomly sampled four-phonon processes, after a fit of force constants to given forces (44 atoms, 105 three-phonon q-points): 29 min on 16 vCPUs (AMD EPYC).", "Together these used 52 vCPU-hours."]}}